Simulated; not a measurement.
{"material": "YIr on ZnO(10-10)", "family": "contacts to zinc oxide and gallium oxide", "design": {"semiconductor": "ZnO", "face": "(10-10)", "contact": "YIr"}, "name": "YIr on ZnO(10-10)", "semiconductor": "ZnO", "semiconductor_face": "(10-10)", "contact": "YIr", "contact_structure": "relaxed from COD 1523282", "contact_space_group": "Pm-3m", "spin": "none, so any magnetic order is left out", "terminating_element": null, "segregated_element": null, "method": "Periodic cells of alternating semiconductor and contact, each with two interfaces and its own orientation of the contact, which takes the strain. The learned potential PET-MAD chose each cell's endings and arrangement. Our DFT code then relaxed all but the semiconductor's middle in r²SCAN (PAW, 480 eV). A barrier joins r²SCAN's Fermi level to the bulk's HSE06 band edges through the electrostatic potential in that middle, with spin–orbit coupling in the valence edge. It and the interface energy are means of the cell's two interfaces. The interface energy is against the bulk semiconductor and the strained contact, whose strain energy is the learned potential's, at the chemical potentials given, which are in the middle of any range that is left free, and against the pure element for any added atoms. That with no reservoir has each cell at the potentials that favour it least, of those that the two crystals allow. A relaxation has settled once its forces are under 0.12 eV/Å and the next step promises under 0.03 eV, or once they are under 0.35 eV/Å and two steps have gained under 0.03 eV.", "check_against_measurements": {"summary": "This method failed its comparison with measurements on such contacts. Against published electron barriers of 28 contacts on ZnO and β-Ga₂O₃, it was 0.57 eV off (root mean square), and 0.28 eV too low on average. The difference between two contacts was 0.75 eV off, which is worse than the 0.25 eV of predicting none, as it makes barriers vary with the metal far more than measured ones do. Compounds and interface energies are unchecked. That comparison came before the search was made to favour stoichiometric faces, and a rerun of most of its cases was still worse than predicting none. The calculated gaps of ZnO and β-Ga₂O₃ are only 2.50 and 4.19 eV, against a measured 3.35 (as quoted in Allen's thesis, University of Canterbury, 2008) and 4.88 (as quoted by Mock et al., Physical Review B 96, 245205, 2017), so hole barriers are probably too low. So these values are this method's, and aren't known to be a real contact's.", "properties": {}}, "notes": ["every interface is clean and at 0 K; the search lets the outer 3 to 4 Å of each crystal mix, which for a reactive metal can take up most or all of the contact, as that may be only 11 Å thick", "the search is short and can miss the lowest arrangement, and the barriers have no image lowering or band bending", "the k-mesh is shifted to leave out the zone's centre, so states at a band's very edge aren't sampled; a negative barrier means that the Fermi level lies in the band, and its size is rough", "VASP supplied the band edges' small steps from the k-mesh to the true extrema, and the spin–orbit shift", "in choosing the cells, any more or less O than a stoichiometric face has was priced at whichever end of the semiconductor's range of chemical potentials favours it least"], "caution": "Some of these results are doubtful; see the notes after them.", "electron_barrier_eV": -0.06, "hole_barrier_eV": 2.56, "hse06_band_gap_eV": 2.5, "interface_energy_J_per_m2": -2.93, "interface_energy_with_no_reservoir_J_per_m2": -0.57, "values_are": "means over the cells", "cells_without_a_result": 0, "barrier_standard_error_eV": 0.27, "barrier_standard_error_is": "from the 0.27 eV by which such a contact's cells usually scatter", "chemical_potentials_against_the_elements_eV": {"Zn": -1.64, "O": -1.64, "Y": -0.88, "Ir": -0.88}, "cells": [{"contact_face": "(100)", "contact_strains_percent": [2.0, -5.2], "area_angstrom2": 67.7, "formula": "Ir24O65Y30Zn56", "electron_barrier_eV": -0.06, "hole_barrier_eV": 2.56, "interface_energy_J_per_m2": -2.93, "rough_electron_barriers_at_the_semiconductors_upper_and_lower_faces_from_the_field_in_its_middle_eV": [-0.17, 0.05], "k_mesh": [4, 4, 1], "largest_force_eV_per_angstrom": 0.059, "relaxation_settled": true, "thickest_mixed_layer_angstrom": 3.0, "contact_atoms": 54, "contact_atoms_over_3.6_angstrom_from_the_semiconductors": 32, "structure_from_the_learned_potential": {"lattice_angstrom": [[6.478, 0.0, 0.0], [0.0, 10.451, 0.0], [-0.938, 4.74, 37.084]], "species": ["Ir", "Ir", "Ir", "Ir", "Ir", "Ir", "Y", "Y", "Y", "Y", "Y", "O", "O", "O", "O", "Y", "O", "O", "O", "O", "Zn", "Zn", "Zn", "Zn", "Zn", "Zn", "O", "Zn", "O", "O", "O", "O", "O", "O", "O", "Zn", "Zn", "Zn", "Zn", "Zn", "O", "Zn", "O", "Zn", "O", "Zn", "O", "Zn", "O", "Zn", "O", "Zn", "O", "Zn", "O", "Zn", "O", "Zn", "O", "Zn", "O", "Zn", "O", "Zn", "O", "Zn", "O", "Zn", "O", "Zn", "O", "Zn", "O", "Zn", "O", "Zn", "O", "Zn", "O", "Zn", "O", "Zn", "O", "Zn", "O", "Zn", "O", "Zn", "O", "Zn", "O", "Zn", "O", "Zn", "O", "Zn", "O", "Zn", "O", "Zn", "O", "Zn", "O", "Zn", "Zn", "Zn", "Zn", "O", "O", "O", "O", "O", "O", "O", "O", "Zn", "Zn", "Zn", "Zn", "Zn", "Zn", "Zn", "O", "Y", "O", "O", "O", "O", "O", "O", "O", "Zn", "Y", "Y", "O", "Y", "Y", "Y", "Zn", "Ir", "Ir", "Ir", "Ir", "Ir", "Ir", "Y", "Y", "Y", "Y", "Y", "Y", "Ir", "Ir", "Ir", "Ir", "Ir", "Ir", "Y", "Y", "Y", "Y", "Y", "Y", "Ir", "Ir", "Ir", "Ir", "Ir", "Ir", "Y", "Y", "Y", "Y", "Y", "Y"], "cartesian_positions_angstrom": [[6.411, 10.474, -13.32], [6.281, 6.286, -13.194], [3.003, 10.209, -13.178], [3.041, 3.296, -13.06], [6.473, 3.234, -13.08], [3.143, 6.449, -13.105], [0.435, 8.412, -11.771], [1.608, 1.33, -11.208], [4.802, 4.74, -11.078], [1.572, 5.224, -10.852], [4.854, 0.526, -10.864], [5.296, 8.701, -10.3], [4.81, 2.742, -10.151], [1.485, 7.49, -10.186], [1.662, 3.175, -9.972], [3.44, 7.878, -9.602], [3.395, 5.651, -9.516], [0.15, 0.688, -9.534], [3.116, 0.487, -9.495], [6.274, 5.492, -9.442], [6.453, 2.657, -9.103], [3.244, 2.515, -9.037], [6.4, 7.437, -9.059], [0.03, 10.427, -7.678], [3.258, 5.202, -7.557], [3.212, 10.446, -7.547], [3.25, 8.437, -7.506], [6.452, 5.156, -7.456], [-0.006, 8.436, -7.448], [3.251, 3.233, -7.288], [6.466, 3.206, -7.286], [4.876, 0.557, -6.645], [1.628, 5.842, -6.622], [1.601, 0.577, -6.597], [4.842, 5.866, -6.574], [1.636, 7.819, -6.514], [4.847, 7.841, -6.47], [1.619, 2.547, -6.423], [4.858, 2.518, -6.411], [4.862, 0.02, -4.688], [4.856, 8.493, -4.662], [4.855, 5.239, -4.665], [4.858, 3.262, -4.63], [1.616, 0.002, -4.672], [1.623, 8.47, -4.69], [1.622, 5.249, -4.683], [1.62, 3.271, -4.631], [3.239, 7.846, -3.74], [3.239, 5.866, -3.74], [3.239, 2.62, -3.74], [3.239, 0.64, -3.74], [6.478, 7.846, -3.74], [6.478, 5.866, -3.74], [6.478, 2.62, -3.74], [6.478, 0.64, -3.74], [6.478, 0.008, -1.87], [6.478, 8.479, -1.87], [6.478, 5.233, -1.87], [6.478, 3.253, -1.87], [3.239, 0.008, -1.87], [3.239, 8.479, -1.87], [3.239, 5.233, -1.87], [3.239, 3.253, -1.87], [4.858, 7.846, -0.935], [4.858, 5.866, -0.935], [4.858, 2.62, -0.935], [4.858, 0.64, -0.935], [1.619, 7.846, -0.935], [1.619, 5.866, -0.935], [1.619, 2.62, -0.935], [1.619, 0.64, -0.935], [1.619, 0.008, 0.935], [1.619, 8.479, 0.935], [1.619, 5.233, 0.935], [1.619, 3.253, 0.935], [4.858, 0.008, 0.935], [4.858, 8.479, 0.935], [4.858, 5.233, 0.935], [4.858, 3.253, 0.935], [6.478, 7.846, 1.87], [6.478, 5.866, 1.87], [6.478, 2.62, 1.87], [6.478, 0.64, 1.87], [3.239, 7.846, 1.87], [3.239, 5.866, 1.87], [3.239, 2.62, 1.87], [3.239, 0.64, 1.87], [3.239, 0.008, 3.74], [3.239, 8.479, 3.74], [3.239, 5.233, 3.74], [3.239, 3.253, 3.74], [6.478, 0.008, 3.74], [6.478, 8.479, 3.74], [6.478, 5.233, 3.74], [6.478, 3.253, 3.74], [1.626, 7.85, 4.672], [1.621, 5.871, 4.663], [1.623, 2.633, 4.672], [1.614, 0.656, 4.638], [4.854, 7.85, 4.679], [4.86, 5.867, 4.678], [4.854, 2.637, 4.681], [4.859, 0.658, 4.646], [1.563, 10.362, 6.413], [4.843, 10.391, 6.432], [1.658, 5.226, 6.476], [4.87, 5.203, 6.491], [1.63, 3.246, 6.595], [1.664, 8.407, 6.6], [4.864, 8.428, 6.609], [4.825, 3.224, 6.627], [3.193, 0.624, 7.282], [6.46, 0.63, 7.37], [0.026, 5.782, 7.446], [3.269, 5.85, 7.458], [0.005, 2.609, 7.467], [0.02, 7.774, 7.528], [3.208, 2.575, 7.581], [3.28, 7.827, 7.658], [3.043, 10.315, 8.986], [3.209, 4.995, 9.14], [0.107, 4.964, 9.158], [0.068, 8.398, 9.353], [6.298, 10.507, 9.457], [0.046, 2.962, 9.511], [3.054, 3.109, 9.542], [3.277, 8.433, 9.593], [4.374, 0.709, 10.133], [1.702, 5.801, 10.224], [4.982, 5.253, 10.344], [1.757, 0.302, 10.4], [1.564, 8.024, 10.463], [4.792, 2.853, 10.943], [1.561, 2.381, 11.22], [6.179, 1.303, 11.733], [3.617, 9.86, 11.753], [3.54, 6.194, 11.776], [0.25, 5.923, 11.949], [0.545, 9.87, 12.477], [1.966, 7.95, 13.323], [5.3, 7.963, 13.397], [2.239, 4.331, 13.456], [5.262, 4.331, 13.589], [5.477, 1.065, 13.738], [2.311, 1.01, 13.717], [3.805, 2.734, 15.352], [3.79, 9.645, 15.24], [3.753, 6.201, 15.223], [0.594, 2.753, 15.246], [0.547, 9.676, 15.33], [0.512, 6.166, 15.247], [5.408, 4.473, 17.042], [5.403, 0.979, 16.964], [5.397, 7.899, 16.988], [2.159, 4.483, 17.038], [2.169, 0.978, 17.036], [2.147, 7.896, 16.96], [3.789, 2.717, 18.834], [3.786, 9.682, 18.714], [3.784, 6.175, 18.77], [0.547, 2.718, 18.764], [0.543, 9.692, 18.744], [0.539, 6.173, 18.754], [5.382, 4.455, 20.547], [5.383, 0.96, 20.47], [5.39, 7.932, 20.409], [2.19, 4.436, 20.528], [2.191, 0.975, 20.476], [2.177, 7.939, 20.377], [3.788, 2.686, 22.465], [3.76, 9.584, 22.23], [3.749, 6.291, 22.342], [0.564, 2.666, 22.201], [0.574, 9.638, 22.228], [0.587, 6.293, 22.194]]}, "structure_relaxed_in_r2scan": {"lattice_angstrom": [[6.478, 0.0, 0.0], [0.0, 10.451, 0.0], [-0.885, 4.673, 36.905]], "species": ["Ir", "Ir", "Ir", "Ir", "Ir", "Ir", "Y", "Y", "Y", "Y", "Y", "O", "O", "O", "O", "Y", "O", "O", "O", "O", "Zn", "Zn", "Zn", "Zn", "Zn", "Zn", "O", "Zn", "O", "O", "O", "O", "O", "O", "O", "Zn", "Zn", "Zn", "Zn", "Zn", "O", "Zn", "O", "Zn", "O", "Zn", "O", "Zn", "O", "Zn", "O", "Zn", "O", "Zn", "O", "Zn", "O", "Zn", "O", "Zn", "O", "Zn", "O", "Zn", "O", "Zn", "O", "Zn", "O", "Zn", "O", "Zn", "O", "Zn", "O", "Zn", "O", "Zn", "O", "Zn", "O", "Zn", "O", "Zn", "O", "Zn", "O", "Zn", "O", "Zn", "O", "Zn", "O", "Zn", "O", "Zn", "O", "Zn", "O", "Zn", "O", "Zn", "O", "Zn", "Zn", "Zn", "Zn", "O", "O", "O", "O", "O", "O", "O", "O", "Zn", "Zn", "Zn", "Zn", "Zn", "Zn", "Zn", "O", "Y", "O", "O", "O", "O", "O", "O", "O", "Zn", "Y", "Y", "O", "Y", "Y", "Y", "Zn", "Ir", "Ir", "Ir", "Ir", "Ir", "Ir", "Y", "Y", "Y", "Y", "Y", "Y", "Ir", "Ir", "Ir", "Ir", "Ir", "Ir", "Y", "Y", "Y", "Y", "Y", "Y", "Ir", "Ir", "Ir", "Ir", "Ir", "Ir", "Y", "Y", "Y", "Y", "Y", "Y"], "cartesian_positions_angstrom": [[6.309, 10.506, -13.262], [6.166, 6.498, -13.127], [2.972, 10.263, -13.095], [3.061, 3.288, -13.036], [6.351, 3.252, -13.051], [3.115, 6.633, -13.0], [0.612, 8.549, -11.69], [1.583, 1.462, -11.255], [4.759, 4.688, -11.109], [1.525, 5.278, -10.875], [4.836, 0.537, -10.815], [5.378, 8.788, -10.218], [4.814, 2.767, -10.066], [1.525, 7.525, -10.083], [1.631, 3.262, -9.926], [3.541, 7.793, -9.692], [3.367, 5.6, -9.525], [0.173, 0.735, -9.51], [3.084, 0.564, -9.477], [6.223, 5.567, -9.433], [6.46, 2.676, -9.064], [3.204, 2.554, -9.03], [6.418, 7.503, -9.035], [0.044, 10.437, -7.706], [3.253, 5.205, -7.582], [3.21, 10.431, -7.599], [3.282, 8.423, -7.562], [6.442, 5.179, -7.494], [0.017, 8.469, -7.386], [3.246, 3.252, -7.256], [6.466, 3.237, -7.238], [4.871, 0.557, -6.642], [1.624, 5.852, -6.618], [1.616, 0.58, -6.585], [4.833, 5.88, -6.565], [1.68, 7.833, -6.543], [4.849, 7.86, -6.485], [1.621, 2.55, -6.424], [4.852, 2.52, -6.422], [4.862, 0.02, -4.718], [4.854, 8.494, -4.647], [4.854, 5.238, -4.693], [4.858, 3.261, -4.612], [1.616, -0.005, -4.695], [1.628, 8.465, -4.68], [1.622, 5.252, -4.714], [1.62, 3.276, -4.609], [3.239, 7.846, -3.74], [3.239, 5.866, -3.74], [3.239, 2.62, -3.74], [3.239, 0.64, -3.74], [6.478, 7.846, -3.74], [6.478, 5.866, -3.74], [6.478, 2.62, -3.74], [6.478, 0.64, -3.74], [6.478, 0.008, -1.87], [6.478, 8.479, -1.87], [6.478, 5.233, -1.87], [6.478, 3.253, -1.87], [3.239, 0.008, -1.87], [3.239, 8.479, -1.87], [3.239, 5.233, -1.87], [3.239, 3.253, -1.87], [4.858, 7.846, -0.935], [4.858, 5.866, -0.935], [4.858, 2.62, -0.935], [4.858, 0.64, -0.935], [1.619, 7.846, -0.935], [1.619, 5.866, -0.935], [1.619, 2.62, -0.935], [1.619, 0.64, -0.935], [1.619, 0.008, 0.935], [1.619, 8.479, 0.935], [1.619, 5.233, 0.935], [1.619, 3.253, 0.935], [4.858, 0.008, 0.935], [4.858, 8.479, 0.935], [4.858, 5.233, 0.935], [4.858, 3.253, 0.935], [6.478, 7.846, 1.87], [6.478, 5.866, 1.87], [6.478, 2.62, 1.87], [6.478, 0.64, 1.87], [3.239, 7.846, 1.87], [3.239, 5.866, 1.87], [3.239, 2.62, 1.87], [3.239, 0.64, 1.87], [3.239, 0.008, 3.74], [3.239, 8.479, 3.74], [3.239, 5.233, 3.74], [3.239, 3.253, 3.74], [6.478, 0.008, 3.74], [6.478, 8.479, 3.74], [6.478, 5.233, 3.74], [6.478, 3.253, 3.74], [1.624, 7.849, 4.692], [1.622, 5.868, 4.654], [1.623, 2.63, 4.696], [1.611, 0.652, 4.632], [4.856, 7.849, 4.701], [4.86, 5.864, 4.669], [4.853, 2.635, 4.708], [4.86, 0.655, 4.641], [1.551, 10.374, 6.437], [4.843, 10.408, 6.459], [1.658, 5.23, 6.491], [4.879, 5.206, 6.508], [1.622, 3.249, 6.59], [1.654, 8.413, 6.589], [4.874, 8.436, 6.6], [4.824, 3.226, 6.627], [3.185, 0.652, 7.264], [6.454, 0.638, 7.39], [0.03, 5.787, 7.452], [3.272, 5.849, 7.444], [0.004, 2.62, 7.512], [0.02, 7.78, 7.58], [3.2, 2.593, 7.629], [3.279, 7.827, 7.656], [3.026, 10.357, 8.994], [3.235, 5.048, 9.177], [0.136, 4.986, 9.194], [0.098, 8.43, 9.376], [6.299, 10.542, 9.518], [0.045, 2.983, 9.507], [3.049, 3.147, 9.543], [3.284, 8.468, 9.516], [4.355, 0.747, 10.112], [1.715, 5.853, 10.205], [4.982, 5.282, 10.311], [1.765, 0.298, 10.417], [1.625, 8.065, 10.474], [4.782, 2.884, 10.966], [1.539, 2.391, 11.282], [6.148, 1.31, 11.692], [3.654, 9.908, 11.786], [3.583, 6.179, 11.824], [0.282, 6.005, 11.949], [0.558, 9.785, 12.553], [2.054, 7.95, 13.355], [5.311, 7.988, 13.404], [2.196, 4.399, 13.455], [5.323, 4.38, 13.552], [5.533, 1.069, 13.697], [2.276, 1.0, 13.658], [3.805, 2.744, 15.257], [3.792, 9.669, 15.237], [3.758, 6.194, 15.252], [0.593, 2.76, 15.235], [0.55, 9.681, 15.37], [0.511, 6.185, 15.26], [5.392, 4.467, 16.984], [5.394, 0.996, 16.941], [5.386, 7.914, 16.976], [2.167, 4.476, 16.99], [2.176, 0.992, 16.991], [2.159, 7.911, 16.964], [3.781, 2.723, 18.772], [3.784, 9.693, 18.689], [3.786, 6.181, 18.74], [0.543, 2.725, 18.712], [0.54, 9.701, 18.746], [0.532, 6.18, 18.717], [5.383, 4.446, 20.452], [5.387, 0.966, 20.403], [5.397, 7.955, 20.37], [2.177, 4.446, 20.438], [2.18, 0.972, 20.423], [2.167, 7.963, 20.334], [3.772, 2.715, 22.366], [3.763, 9.618, 22.161], [3.742, 6.265, 22.219], [0.566, 2.677, 22.105], [0.571, 9.666, 22.262], [0.569, 6.279, 22.114]]}}], "notes_on_the_results": {"notes": ["in cell 1 one or more of the contact's atoms have at least four O neighbours, as in their oxide, which the mixed layer's thickness can miss; the barrier is that of this reacted interface", "in cell 1 the two interfaces together hold much more O than the semiconductor's formula gives, as the search could add and remove atoms; a real contact with less O to draw on could have another barrier", "at electron barriers under 0.37 eV the Fermi level is inside r²SCAN's own conduction band, whose electrons may hold the barrier up", "in its cell the two crystals have mixed, so the interface isn't abrupt: the barrier there is that of the mixed layer found, and not of the contact's own crystal and face, and the interface energy includes the heat of that reaction, as far as this thin cell and short search let it go", "the search could add or remove atoms at the chemical potentials given, as if from a reservoir, and the interface energy includes what that gained; had the two crystals been their only source, with pure elements left over, the same cells would give −0.57 J/m², or less if those elements reacted in turn"]}, "run_times": ["structure search with the learned potential PET-MAD (175 atoms): 925 s on 16 vCPUs (AMD EPYC).", "r²SCAN relaxation in our DFT code (175 atoms): 392 s on 16 vCPUs (AMD EPYC).", "r²SCAN single point in our DFT code (175 atoms): 692 s on 16 vCPUs (AMD EPYC)."]}